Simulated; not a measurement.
{"formula": "AgB3O5", "space_group": "Pna2_1", "property": "lattice thermal conductivity", "of": {"temperature_K": 300}, "method": {"name": "the phonons' Boltzmann equation with three-phonon, four-phonon and isotope scattering, and wave-like tunnelling between branches, on forces from r²SCAN", "program": "The DFT code, phono3py 4.13 and FourPhonon 1.3, with our own scripts for the force constants", "known_error": "In our test of r²SCAN near 300 K on 44 crystals that are bonded in three dimensions, it lay typically 13% above single crystals' measured values and 50% above polycrystals', and one in ten was off by a factor of 2."}, "notes": ["The crystal is taken as perfectly ordered, and any mixing of its elements on one kind of site, as in a solid solution, would usually lower the conductivity, and greatly if their masses differ widely.", "The conductivity is a mean over directions, for the perfect lattice as it is at 0 K, whether or not that survives to this temperature.", "The force constants were fitted to the forces in 70 randomly displaced supercells, with Born charges found by perturbation theory with r²SCAN.", "The strongest bonds set the cubic forces' share, which says little of a loosely held atom.", "The carriers' medians are weighted by the heat that each mode carries, and that of the free path needn't be the product of the other two. These medians follow whichever modes still carry the heat, so more scattering can raise them.", "Branches are counted from the lowest at each wavevector.", "The phonons' mesh has 135 wavevectors, and a listed mode's share of the heat is that of all its equivalent wavevectors together. The modes nearest Γ also stand for the longer waves that the mesh misses, so their shares, and those of the lowest frequencies, depend on the mesh.", "Tunnelling between branches is in the conductivity, and is left out of the shares of the heat and of the medians.", "The grains' walls are taken to scatter every phonon. The values by axis within one grain have the bulk crystal's tunnelling.", "Wavevectors q are in the reciprocal axes of the conventional cell.", "The remaining notes are on the crystal's structure and ground state.", "r²SCAN puts Cu's and Ag's filled d levels too high, so such a compound's gap is typically 0.8 to 1.5 eV too narrow, and can close."], "structure": {"cell": {"a": 10.349, "b": 8.317, "c": 3.874}, "sites": [["Ag", "4a", 0.0776, 0.0877, 0], ["B", "4a", 0.028, 0.3981, 0.4226], ["B", "4a", 0.1636, 0.7447, 0.1554], ["B", "4a", 0.1861, 0.4584, 0.9647], ["O", "4a", 0.035, 0.7448, 0.0617], ["O", "4a", 0.0727, 0.5072, 0.7214], ["O", "4a", 0.1324, 0.3518, 0.2137], ["O", "4a", 0.2058, 0.8882, 0.2849], ["O", "4a", 0.2352, 0.6095, 0.1166]], "relaxed_in": "r²SCAN", "starting_structure": "a calculated one from the Materials Project"}, "values": {"conductivity_W_per_m_K": 2.2, "conductivity_by_axis_W_per_m_K": {"a": 2.1, "b": 2.0, "c": 2.6}, "isotopically_pure_conductivity_W_per_m_K": 2.3, "conductivity_in_100_nm_grains_W_per_m_K": 2.1, "conductivity_by_axis_within_one_100_nm_grain_W_per_m_K": {"a": 1.9, "b": 1.9, "c": 2.4}, "frequency_below_which_heat_is_carried_in_100_nm_grains_cm-1": {"50%": 232, "90%": 578}, "percent_of_heat_by_the_lowest_three_branches_in_100_nm_grains": 24, "lattice_thermal_diffusivity_mm2_per_s": 0.93, "isochoric_heat_capacity_MJ_per_m3_K": 2.4, "heat_carriers": {"median_free_path_nm": 2.8, "median_speed_km_per_s": 1.9, "median_lifetime_ps": 1.5, "percent_of_heat_capacity_that_carries_half_the_heat": 5.9}, "frequency_below_which_heat_is_carried_cm-1": {"50%": 179, "90%": 566}, "percent_of_heat_by_frequency_cm-1": {"0 to 100": 41, "100 to 200": 11, "200 to 300": 11, "300 to 400": 12, "400 to 500": 9, "500 to 600": 9, "600 to 700": 3, "over 700": 4}, "percent_of_heat_by_branch": {"1": 12, "2": 12, "3": 5, "4": 7, "5": 1, "6": 1, "7 to 108": 63}, "modes_that_carry_the_most_heat": [{"branch": 2, "at": "q = (1/3, 1/5, 0)", "equivalent_wavevectors": 4, "frequency_cm-1": 48, "speed_km_per_s": 3.1, "lifetime_ps": 11, "percent_of_heat": 4.0}, {"branch": 2, "at": "q = (0, 0, 1/9)", "equivalent_wavevectors": 2, "frequency_cm-1": 37, "speed_km_per_s": 3.6, "lifetime_ps": 13, "percent_of_heat": 3.4}, {"branch": 4, "at": "q = (1/3, 0, 0)", "equivalent_wavevectors": 2, "frequency_cm-1": 58, "speed_km_per_s": 3.5, "lifetime_ps": 11, "percent_of_heat": 3.2}, {"branch": 4, "at": "q = (0, 1/5, 0)", "equivalent_wavevectors": 2, "frequency_cm-1": 56, "speed_km_per_s": 4.2, "lifetime_ps": 11, "percent_of_heat": 2.9}, {"branch": 1, "at": "q = (0, 0, 1/9)", "equivalent_wavevectors": 2, "frequency_cm-1": 34, "speed_km_per_s": 3.3, "lifetime_ps": 12, "percent_of_heat": 2.6}, {"branch": 3, "at": "q = (0, 0, 1/9)", "equivalent_wavevectors": 2, "frequency_cm-1": 51, "speed_km_per_s": 3.6, "lifetime_ps": 8.2, "percent_of_heat": 2.1}, {"branch": 1, "at": "q = (1/3, 0, 1/9)", "equivalent_wavevectors": 4, "frequency_cm-1": 36, "speed_km_per_s": 1.9, "lifetime_ps": 14, "percent_of_heat": 1.9}, {"branch": 1, "at": "q = (0, 1/5, 1/9)", "equivalent_wavevectors": 4, "frequency_cm-1": 41, "speed_km_per_s": 2.3, "lifetime_ps": 9.5, "percent_of_heat": 1.6}], "heat_capacity_weighted_anharmonic_linewidth_percent_of_frequency": 1.8, "cubic_forces_at_classical_thermal_displacements_percent_of_harmonic": 11, "four_phonon_percent_of_heat_carrying_phonons_scattering": 7, "tunnelling_percent_of_conductivity": 23}, "ground_state": {"method": "r²SCAN", "program": "dft", "energy_above_hull_meV_per_atom": 7, "magnetic_order": "none"}, "notes_on_the_results": {"notes": ["The conductivity would be 7% higher without four-phonon scattering, and unchanged in the relaxation-time approximation.", "Our own correction for the longest sound waves, which phono3py's mesh samples poorly, gives 9% of the conductivity.", "Tunnelling isn't calculated again for the mean values without four-phonon scattering, with one isotope of each element and in grains, but is held at 0.51 W/(m K).", "By the fitted force constants, the lowest optical mode at Γ is 55 cm⁻¹, moving the atoms mostly along c, with 99% of its kinetic energy on Ag; and the lowest mode of the waves that double the cell, at q = (1/2, 0, 0), is 45 cm⁻¹, with 68% of its kinetic energy on Ag and 23% on O.", "A separate calculation of its harmonic spectrum, by frozen waves, found no imaginary mode at its own wavevectors.", "The remaining notes are on the crystal's structure and ground state.", "The crystal lies 7 meV per atom above another structure of this formula, one built by analogy with a form of LiB₃O₅, in space group Pna2_1 too but 11% larger in volume."]}, "run_times": {"this_property": ["Drawing of randomly displaced supercells: 4 s on 4 vCPUs (AMD EPYC).", "r²SCAN single point, 74 runs: from 12 s (144 atoms, 4 k-points) to 46 s (180 atoms, 8 k-points) on 16 vCPUs, summing to 27 min.", "r²SCAN DFPT permittivity and Born charges with their ground state (36 atoms, 60 k-points, further k-points of its own for the field's response): 48 s on 16 vCPUs (AMD EPYC).", "phono3py and FourPhonon, phonon Boltzmann transport with three-phonon scattering and randomly sampled four-phonon processes, after a fit of force constants to given forces (36 atoms, 135 three-phonon q-points): 13 min on 16 vCPUs (Intel Xeon).", "Together these used 11 vCPU-hours."]}}